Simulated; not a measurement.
{"formula": "AgNiGaF6", "space_group": "P-31c", "property": "shifts of the vibrations at Γ with pressure", "method": {"name": "harmonic modes at Γ, from force constants by displacements in r²SCAN+U, in cells with 2% less and more volume, with the shape and atoms relaxed, in the same magnetic order", "program": "The DFT code, with our own scripts for the modes and their slopes", "known_error": "We haven't tested a magnet's slopes against measurement, but in 14 insulators without moments, half of 62 measured slopes, all under 10 cm⁻¹ per GPa, were met within 0.4."}, "notes": ["A Grüneisen parameter is −d ln ν/d ln V, and a slope is that times the frequency over the bulk modulus, both at zero pressure and 0 K.", "Under 50 cm⁻¹ neither a Grüneisen parameter nor a slope counts as a value, since a small error in the forces can change them much.", "In our tests, two codes' Grüneisen parameters differed by up to 0.15 for lines above 170 cm⁻¹, and mostly by up to 0.4 for those from 90 to 150, and none under 90 was compared. For a line near 90 cm⁻¹ that pressure softens fast, they were −5.9 and −4.4.", "Polar modes are taken at their transverse frequencies.", "The remaining notes are on the crystal's structure and ground state.", "In our tests on five chlorides and bromides, the gap in r²SCAN with a U was up to 1.5 eV too narrow. We have tested no fluoride, whose gap may be several eV too narrow.", "r²SCAN+U can choose the wrong magnetic order, or give one to a crystal that really has none."], "caution": "The crystal's structure or ground state is in some doubt; see the notes after the results.", "values": {"highest_mode_slope_cm-1_per_GPa": 5.2, "highest_mode_gruneisen_parameter": 0.51, "least_gruneisen_parameter_of_modes_from_50_cm-1": -1.3, "modes": [{"frequency_cm-1": 47, "symmetry": "Eg", "allowed_in": "Raman", "gruneisen_parameter": null, "slope_cm-1_per_GPa": null, "kinetic_energy_and_motion": "F 48%, Ga 28%, Ni 24%"}, {"frequency_cm-1": 72, "symmetry": "Eu", "allowed_in": "infrared", "gruneisen_parameter": 3.8, "slope_cm-1_per_GPa": 5.3, "kinetic_energy_and_motion": "Ag 98%"}, {"frequency_cm-1": 72, "symmetry": "A2g", "allowed_in": "neither Raman nor infrared", "gruneisen_parameter": 0.7, "slope_cm-1_per_GPa": 1.0, "kinetic_energy_and_motion": "F 54%, Ga 27%, Ni 19%"}, {"frequency_cm-1": 88, "symmetry": "A2u", "allowed_in": "infrared", "gruneisen_parameter": -1.3, "slope_cm-1_per_GPa": -2.2, "kinetic_energy_and_motion": "Ag 54%, F 40%"}, {"frequency_cm-1": 92, "symmetry": "Eu", "allowed_in": "infrared", "gruneisen_parameter": 4.2, "slope_cm-1_per_GPa": 7.4, "kinetic_energy_and_motion": "Ag 69%, F 16%"}, {"frequency_cm-1": 110, "symmetry": "A1u", "allowed_in": "neither Raman nor infrared", "gruneisen_parameter": 0.8, "slope_cm-1_per_GPa": 1.8, "kinetic_energy_and_motion": "Ag 98%"}, {"frequency_cm-1": 135, "symmetry": "Eu", "allowed_in": "infrared", "gruneisen_parameter": -0.9, "slope_cm-1_per_GPa": -2.4, "kinetic_energy_and_motion": "F 97%"}, {"frequency_cm-1": 141, "symmetry": "Eg", "allowed_in": "Raman", "gruneisen_parameter": -0.3, "slope_cm-1_per_GPa": -0.9, "kinetic_energy_and_motion": "F 98%"}, {"frequency_cm-1": 148, "symmetry": "A2g", "allowed_in": "neither Raman nor infrared", "gruneisen_parameter": -0.3, "slope_cm-1_per_GPa": -0.8, "kinetic_energy_and_motion": "Ni 57%, Ga 23%, F 20%"}, {"frequency_cm-1": 152, "symmetry": "A2u", "allowed_in": "infrared", "gruneisen_parameter": 0.0, "slope_cm-1_per_GPa": 0.1, "kinetic_energy_and_motion": "Ni 54%, Ga 25%, F 19%"}, {"frequency_cm-1": 201, "symmetry": "A2g", "allowed_in": "neither Raman nor infrared", "gruneisen_parameter": 1.25, "slope_cm-1_per_GPa": 4.9, "kinetic_energy_and_motion": "F 76%, Ga 24%"}, {"frequency_cm-1": 201, "symmetry": "A2u", "allowed_in": "infrared", "gruneisen_parameter": 1.57, "slope_cm-1_per_GPa": 6.1, "kinetic_energy_and_motion": "F 64%, Ga 23%"}, {"frequency_cm-1": 209, "symmetry": "A1u", "allowed_in": "neither Raman nor infrared", "gruneisen_parameter": -0.25, "slope_cm-1_per_GPa": -1.0, "kinetic_energy_and_motion": "F 99%"}, {"frequency_cm-1": 214, "symmetry": "A1g", "allowed_in": "Raman", "gruneisen_parameter": -0.06, "slope_cm-1_per_GPa": -0.3, "kinetic_energy_and_motion": "F 100%"}, {"frequency_cm-1": 218, "symmetry": "Eu", "allowed_in": "infrared", "gruneisen_parameter": -0.27, "slope_cm-1_per_GPa": -1.1, "kinetic_energy_and_motion": "F 85%"}, {"frequency_cm-1": 223, "symmetry": "Eg", "allowed_in": "Raman", "gruneisen_parameter": 0.0, "slope_cm-1_per_GPa": 0.0, "kinetic_energy_and_motion": "F 86%"}, {"frequency_cm-1": 274, "symmetry": "Eu", "allowed_in": "infrared", "gruneisen_parameter": 0.34, "slope_cm-1_per_GPa": 1.8, "kinetic_energy_and_motion": "Ga 42%, Ni 39%, F 18%"}, {"frequency_cm-1": 274, "symmetry": "Eg", "allowed_in": "Raman", "gruneisen_parameter": 0.32, "slope_cm-1_per_GPa": 1.7, "kinetic_energy_and_motion": "Ga 41%, Ni 39%, F 19%"}, {"frequency_cm-1": 313, "symmetry": "Eg", "allowed_in": "Raman", "gruneisen_parameter": 0.85, "slope_cm-1_per_GPa": 5.2, "kinetic_energy_and_motion": "F 94%; stretches Ni–F"}, {"frequency_cm-1": 319, "symmetry": "Eu", "allowed_in": "infrared", "gruneisen_parameter": 0.89, "slope_cm-1_per_GPa": 5.5, "kinetic_energy_and_motion": "F 94%; stretches Ni–F"}, {"frequency_cm-1": 357, "symmetry": "Eg", "allowed_in": "Raman", "gruneisen_parameter": 0.74, "slope_cm-1_per_GPa": 5.1, "kinetic_energy_and_motion": "F 99%; stretches Ga–F"}, {"frequency_cm-1": 367, "symmetry": "Eu", "allowed_in": "infrared", "gruneisen_parameter": 0.89, "slope_cm-1_per_GPa": 6.3, "kinetic_energy_and_motion": "F 99%; stretches Ga–F"}, {"frequency_cm-1": 385, "symmetry": "Eg", "allowed_in": "Raman", "gruneisen_parameter": 0.81, "slope_cm-1_per_GPa": 6.0, "kinetic_energy_and_motion": "F 74%, Ni 19%; stretches Ni–F"}, {"frequency_cm-1": 386, "symmetry": "Eu", "allowed_in": "infrared", "gruneisen_parameter": 0.83, "slope_cm-1_per_GPa": 6.2, "kinetic_energy_and_motion": "F 74%, Ni 18%; stretches Ni–F"}, {"frequency_cm-1": 393, "symmetry": "A2u", "allowed_in": "infrared", "gruneisen_parameter": 0.64, "slope_cm-1_per_GPa": 4.8, "kinetic_energy_and_motion": "F 71%, Ni 25%; stretches Ni–F"}, {"frequency_cm-1": 412, "symmetry": "A2g", "allowed_in": "neither Raman nor infrared", "gruneisen_parameter": 0.71, "slope_cm-1_per_GPa": 5.6, "kinetic_energy_and_motion": "F 84%, Ni 16%; stretches Ni–F"}, {"frequency_cm-1": 441, "symmetry": "A1g", "allowed_in": "Raman", "gruneisen_parameter": 0.66, "slope_cm-1_per_GPa": 5.6, "kinetic_energy_and_motion": "F 100%; stretches Ni–F"}, {"frequency_cm-1": 442, "symmetry": "A1u", "allowed_in": "neither Raman nor infrared", "gruneisen_parameter": 0.66, "slope_cm-1_per_GPa": 5.7, "kinetic_energy_and_motion": "F 100%; stretches Ni–F"}, {"frequency_cm-1": 461, "symmetry": "A2u", "allowed_in": "infrared", "gruneisen_parameter": 0.56, "slope_cm-1_per_GPa": 5.0, "kinetic_energy_and_motion": "F 74%, Ga 25%; stretches Ga–F"}, {"frequency_cm-1": 485, "symmetry": "Eg", "allowed_in": "Raman", "gruneisen_parameter": 0.68, "slope_cm-1_per_GPa": 6.4, "kinetic_energy_and_motion": "F 81%, Ga 17%; stretches Ga–F"}, {"frequency_cm-1": 492, "symmetry": "Eu", "allowed_in": "infrared", "gruneisen_parameter": 0.74, "slope_cm-1_per_GPa": 7.0, "kinetic_energy_and_motion": "F 83%, Ga 16%; stretches Ga–F"}, {"frequency_cm-1": 520, "symmetry": "A1u", "allowed_in": "neither Raman nor infrared", "gruneisen_parameter": 0.52, "slope_cm-1_per_GPa": 5.3, "kinetic_energy_and_motion": "F 100%; stretches Ga–F"}, {"frequency_cm-1": 521, "symmetry": "A1g", "allowed_in": "Raman", "gruneisen_parameter": 0.55, "slope_cm-1_per_GPa": 5.5, "kinetic_energy_and_motion": "F 100%; stretches Ga–F"}, {"frequency_cm-1": 527, "symmetry": "A2g", "allowed_in": "neither Raman nor infrared", "gruneisen_parameter": 0.51, "slope_cm-1_per_GPa": 5.2, "kinetic_energy_and_motion": "F 65%, Ga 26%; stretches Ga–F"}], "bulk_modulus_GPa": 52, "percent_change_of_axes_for_1_percent_of_volume": {"a": 0.09, "c": 0.83}}, "structure": {"cell": {"a": 5.203, "c": 10.364}, "sites": [["Ag", "2b", 0, 0, 0], ["Ni", "2c", "1/3", "2/3", 0.25], ["Ga", "2d", "2/3", "1/3", 0.25], ["F", "12i", 0.0159, 0.3779, 0.6484]], "relaxed_in": "r²SCAN+U (U = 2.4 eV on Ni)", "starting_structure": "a calculated one from the Alexandria database"}, "ground_state": {"method": "r²SCAN+U", "program": "dft", "energy_above_hull_meV_per_atom": 24, "magnetic_order": "ferromagnetic", "kind_of_order_is_decided_in_this_method": false}, "notes_on_the_results": {"notes": ["A separate calculation of its harmonic spectrum, by frozen waves, found no imaginary mode at its own wavevectors.", "The remaining notes are on the crystal's structure and ground state.", "The magnetic order is undecided, since the lowest states are too close to rank with confidence."]}, "run_times": {"this_property": ["r²SCAN+U relaxation in a fixed cell, 5 runs (18 atoms, 196 k-points, spin-polarised): from 16 s (1 step) to 29 s (4 steps) on 16 vCPUs (AMD EPYC), summing to 97 s.", "r²SCAN+U finite-difference Γ-point phonons with their ground state, 3 runs (18 atoms, 75 k-points, spin-polarised): 2.1 to 4.2 min each on 16 vCPUs (Intel Xeon), summing to 10 min.", "Together these used 3.1 vCPU-hours."]}}